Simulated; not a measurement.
{"formula": "Ca10Ge16B6O51", "space_group": "Pba2", "property": "relaxed structure and ground state", "method": {"name": "PBE", "program": "dft", "in_general": "The crystal is relaxed with density functional theory in a plane-wave PAW code, using PBE, a GGA functional, with spin. DFT starts from a learned potential's guess (PET-MAD or PET-OMat) where that lies near the starting structure, and from the starting structure too where the guess goes far. A few collinear magnetic orders are tried wherever a moment survives, and the relaxation keeps the starting symmetry unless such an order lowers it. All this is at 0 K, for perfectly ordered crystals, without zero-point energy, spin–orbit coupling, a Hubbard U or long-range dispersion forces."}, "structure": {"cell": {"a": 15.292, "b": 26.684, "c": 4.781}, "sites": [["Ca", "4c", 0.0078, 0.0999, -0.0004], ["Ca", "4c", 0.1148, 0.7955, 0.0124], ["Ca", "4c", 0.1382, 0.6467, 1], ["Ca", "4c", 0.147, 0.2234, 0.0131], ["Ca", "4c", 0.2429, 0.9239, 0.0315], ["Ge", "4c", 0.0085, 0.7154, 0.5129], ["Ge", "4c", 0.0414, 0.4223, 0.5189], ["Ge", "4c", 0.0817, 0.3462, 0.0199], ["Ge", "4c", 0.1073, 0.994, 0.5106], ["Ge", "4c", 0.1465, 0.5253, 0.5151], ["Ge", "4c", 0.1894, 0.1298, 0.5191], ["Ge", "4c", 0.2157, 0.0493, 0.0178], ["Ge", "4c", 0.216, 0.3228, 0.5249], ["B", "4c", 0.0201, 0.1782, 0.4832], ["B", "4c", 0.1223, 0.881, 0.4922], ["B", "4c", 0.1997, 0.7227, 0.55], ["O", "2a", 0, 0, 0.6758], ["O", "4c", 0.0025, 0.382, 0.7886], ["O", "4c", 0.0052, 0.228, 0.3264], ["O", "4c", 0.0172, 0.6683, 0.2526], ["O", "4c", 0.0252, 0.1813, 0.7745], ["O", "4c", 0.0484, 0.8545, 0.3628], ["O", "4c", 0.0566, 0.5562, 0.3512], ["O", "4c", 0.0691, 0.2885, 0.7865], ["O", "4c", 0.1037, 0.1592, 0.3334], ["O", "4c", 0.106, 0.4701, 0.6842], ["O", "4c", 0.1125, 0.4008, 0.2492], ["O", "4c", 0.1105, 0.7181, 0.6973], ["O", "4c", 0.1115, 0.0412, 0.2468], ["O", "4c", 0.1162, 0.9344, 0.3449], ["O", "4c", 0.1274, 0.882, 0.7835], ["O", "4c", 0.1446, 0.0916, 0.7877], ["O", "4c", 0.148, 0.3011, 0.2514], ["O", "4c", 0.1784, 0.364, 0.7906], ["O", "4c", 0.1847, 0.9933, 0.7891], ["O", "4c", 0.1866, 0.5656, 0.784], ["O", "4c", 0.1998, 0.7224, 0.2608], ["O", "4c", 0.2016, 0.8572, 0.3424], ["O", "4c", 0.2205, 0.5042, 0.2495], ["O", "4c", 0.2375, 0.7696, 0.6974], ["O", "4c", 0.2448, 0.6038, 0.2497], ["O", "4c", 0.2485, 0.1786, 0.6953]], "relaxed_in": "PBE", "starting_structure": "a measured one from the Crystallography Open Database", "before_relaxation": {"space_group": "Pba2", "cell": {"a": 15.119, "b": 26.338, "c": 4.714}, "sites": [["Ca", "4c", 0.0071, 0.0986, 0], ["Ca", "4c", 0.1161, 0.7956, 0.0095], ["Ca", "4c", 0.138, 0.6457, 0.9988], ["Ca", "4c", 0.1468, 0.2235, 0.0119], ["Ca", "4c", 0.2459, 0.9247, 0.0261], ["Ge", "4c", 0.0088, 0.7155, 0.5107], ["Ge", "4c", 0.0412, 0.4223, 0.517], ["Ge", "4c", 0.0807, 0.3461, 0.018], ["Ge", "4c", 0.1074, 0.9942, 0.511], ["Ge", "4c", 0.147, 0.5252, 0.5138], ["Ge", "4c", 0.1885, 0.1293, 0.5162], ["Ge", "4c", 0.2154, 0.0493, 0.0168], ["Ge", "4c", 0.2147, 0.3232, 0.5212], ["B", "4c", 0.0198, 0.1785, 0.4807], ["B", "4c", 0.1249, 0.8808, 0.4898], ["B", "4c", 0.2007, 0.7227, 0.5388], ["O", "2a", 0, 0, 0.6728], ["O", "4c", 0.0018, 0.3822, 0.7872], ["O", "4c", 0.0064, 0.2285, 0.3211], ["O", "4c", 0.0176, 0.6677, 0.2529], ["O", "4c", 0.0253, 0.1812, 0.7718], ["O", "4c", 0.0499, 0.854, 0.3587], ["O", "4c", 0.057, 0.5561, 0.3537], ["O", "4c", 0.0675, 0.2891, 0.7823], ["O", "4c", 0.1031, 0.158, 0.3273], ["O", "4c", 0.1071, 0.47, 0.6805], ["O", "4c", 0.1112, 0.4007, 0.2461], ["O", "4c", 0.1114, 0.7183, 0.6914], ["O", "4c", 0.1118, 0.0413, 0.2458], ["O", "4c", 0.1161, 0.9351, 0.3399], ["O", "4c", 0.1291, 0.8822, 0.7827], ["O", "4c", 0.1448, 0.0909, 0.7845], ["O", "4c", 0.1466, 0.3016, 0.2507], ["O", "4c", 0.1763, 0.3639, 0.7859], ["O", "4c", 0.1844, 0.9942, 0.7861], ["O", "4c", 0.1877, 0.5651, 0.7825], ["O", "4c", 0.2009, 0.7224, 0.2555], ["O", "4c", 0.2032, 0.8576, 0.3379], ["O", "4c", 0.2208, 0.5046, 0.2487], ["O", "4c", 0.2399, 0.7699, 0.6934], ["O", "4c", 0.2451, 0.6028, 0.2493], ["O", "4c", 0.2478, 0.1779, 0.6922]]}}, "values": {"volume_Å3_per_atom": 11.75, "density_g_per_cm3": 4.16, "formation_energy_eV_per_atom": -2.205, "band_gap_eV": 2.89, "least_direct_gap_eV": 2.95, "magnetic_order": "none"}, "measured": ["The calculation began from the structure of COD 4326211 (Inorganic Chemistry, 2011, doi:10.1021/ic2008254)."], "notes_on_the_results": {"notes": ["Relaxed Ca₁₀Ge₁₆B₆O₅₁: space group Pba2, 166 atoms in the primitive cell, 11.75 Å³ per atom, 4.16 g/cm³", "Neighbours: Ca1 and Ca3 have 8 O (7 at 2.28 to 2.68 and 1 at 3.09 to 3.19 Å) [more O from 3.39 Å]. Ca2 has 8 O at 2.45 to 2.64 Å. Ca4 has 8 O at 2.37 to 2.64 Å. Ca5 has 8 O (7 at 2.31 to 2.52 and 1 at 3.10 Å). Ge1, Ge2, Ge4, Ge5, Ge6 and Ge8 have 4 O at 1.77 to 1.83 Å [GeO₄ tetrahedron, angles 102 to 123°]. Ge3 and Ge7 have 6 O at 1.88 to 1.95 Å [GeO₆ octahedron, angles 83 to 96°]. B1, B2 and B3 have 4 O at 1.38 to 1.59 Å. O1 has 2 Ge at 1.83 Å (129° apart) and 2 Ca at 3.09 Å. O2, O4, O8, O11, O13, O16, O17, O18, O19, O20, O23 and O25 have 2 Ge at 1.77 to 1.95 Å (119 to 126° apart) and 1 Ca at 2.28 to 2.52 Å. O3, O12, O14, O22, O24 and O26 have 1 B at 1.54 to 1.59 Å, 1 Ge at 1.77 to 1.80 Å (B–O–Ge 121 to 127°) and 2 Ca at 2.40 to 2.68 Å. O5, O15 and O21 have 1 B at 1.38 to 1.40 Å and 3 Ca at 2.36 to 2.63 Å. O6 has 2 B at 1.47 and 1.48 Å (132° apart) and 2 Ca at 2.29 and 2.51 Å. O7 and O10 have 2 Ge at 1.79 to 1.80 Å (125 to 127° apart) and 1 Ca at 3.10 to 3.19 Å. O9 has 1 B at 1.55 Å, 1 Ge at 1.77 Å (B–O–Ge 122°) and 2 Ca at 2.39 and 2.68 Å. The shortest Ca–B distance is 3.09 Å, Ge–Ge 3.18 Å, Ca–Ca 3.36 Å and Ca–Ge 3.37 Å.", "Formation energy: −2.205 eV per atom, from fcc Ca (space group Fm-3m), Ge (space group Fd-3m), α-rhombohedral B (space group R-3m) and O₂ molecules.", "Magnetism: no moments survive from a start with parallel spins.", "Band gap (PBE): 2.89 eV, indirect, from the zone-boundary point k = (0, 0, 0.5) to Γ. The least direct gap is 2.95 eV, at Γ. Here k is in the reciprocal axes of the conventional cell."]}, "run_times": {"this_calculation": ["The learned potential PET-MAD, first guess at the structure, which DFT may not use (166 atoms): 63 s on 4 vCPUs (Intel Xeon).", "PBE single point, 2 runs (166 atoms): 3.7 min (24 k-points) and 4.8 min (8 k-points, spin-polarised) on 16 vCPUs.", "PBE relaxation (166 atoms, 8 k-points, 6 steps): 2.0 min on 16 vCPUs (Intel Xeon).", "PBE single point with band energies, 2 runs (166 atoms, 8 k-points): 4.2 min (bands at 27 k-points) and 8.0 min (bands at 23 k-points) on 16 vCPUs.", "Together these used 6.1 vCPU-hours."]}}